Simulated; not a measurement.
{"formula": "Ba2InSn3", "space_group": "Cm", "property": "optical response and colour of a metal", "method": {"name": "r²SCAN", "program": "dft", "known_error": "In our tests on 21 metals, its reflectance near 633 nm missed the measured one by 4 percentage points in the median, but by 19 to 28 in copper, TiN and AuAl₂, and in an earlier test by 38 in VN."}, "notes": ["The spectrum is that of independent particles, without local fields or spin–orbit coupling. The free electrons' damping isn't calculated, but taken as 0.1 eV. The transitions between bands are smeared by 0.1 eV, and their lifetimes, which would smooth peaks and dips, are left out.", "A reflectance is a flat surface's at normal incidence, and the colour is that of its mirror reflection in daylight. They and ε are means over polarisations. The film is free-standing and has that mean ε, and the sunlight is AM1.5G. The sphere is far smaller than the wavelength, and a value for a range is a mean over photon energy.", "The lowest plasmon is taken as the first energy at which ε₁ rises through zero with an ε₂ under 2, or under 5 if that zero is sharp. The strongest peak of energy loss can lie far higher. Over 8 eV ε₁ often grazes zero, so the plasmon can be many eV wide, and another zero could have counted. Its energy hasn't been tested against measurement."], "values": {"unscreened_plasma_energy_of_free_electrons_eV": 2.87, "least_unscreened_plasma_energy_over_polarisations_eV": 2.65, "polarisation_of_plasmon_and_onset": "in the direction in which the crystal conducts best", "lowest_plasmon_eV": 10.25, "interband_onset_eV": null, "reflectance_percent": {"450 nm": 47, "550 nm": 45, "633 nm": 42, "650 nm": 43}, "permittivity_at_633_nm": {"ε1": 10, "ε2": 15}, "interband_ε2": {"0.5 eV": 14, "0.75 eV": 8.9, "1 eV": 8.6, "1.25 eV": 10, "1.5 eV": 12, "2 eV": 15, "3 eV": 17, "5 eV": 6.2}, "colour_CIELAB": {"L*": 73, "a*": -1, "b*": -3, "C*": 3}, "sunlight_absorbed_by_an_opaque_piece_percent": 57, "daylight_through_a_10_nm_film_percent": 26, "width_of_hyperbolic_range_eV": 0.0, "absorption_of_a_small_sphere_in_water_um2_per_um3": {"400 to 700 nm": 11, "700 to 1350 nm": 4.8}, "mean_interband_ε2_from_800_to_2500_nm": 10}, "structure": {"cell": {"a": 13.691, "b": 4.765, "c": 8.256, "beta": 127.16}, "sites": [["Ba", "2a", 0, 0, 0], ["Ba", "2a", 0.4965, 0, 0.4974], ["In", "2a", 0.203, 0, 0.5353], ["Sn", "2a", 0.2948, 0, 0.9591], ["Sn", "2a", 0.7028, 0, 0.0379], ["Sn", "2a", 0.7894, 0, 0.4592]], "relaxed_in": "r²SCAN", "starting_structure": "a calculated one from the Alexandria database"}, "ground_state": {"method": "r²SCAN", "program": "dft", "energy_above_hull_meV_per_atom": 25, "magnetic_order": "none"}, "notes_on_the_results": {"notes": ["The free electrons' plasma energy is 2.87 eV (3.0 along b, 3.0 at 26° from a and 2.6 at 11° from c). The plasmon is given for light polarised in the direction in which the crystal conducts best. That polarisation's ε₁ first rises through zero at 0.65 eV, but with an ε₂ of 13 that is too damped to count as a plasmon. The lowest zero that is sharp, or has little loss, is the plasmon at 10.25 eV.", "Up to 8 eV, the mean ε₂ of the transitions between bands has local peaks of 15 at 0.5 eV and 17 at 2.8 eV. For light polarised in the direction in which the crystal conducts best, the ε₂ of the transitions between bands is already over 1 at 0.3 eV, the lowest energy that is looked at, so no onset is given. A clear window, in which it stays under 1 just above the plasmon, is looked for only where the plasmon lies under 5 eV.", "At 633 nm, by axis, ε is 8.4 + 9.9i at 19° from a, 11 + 15i at 18° from c and 12 + 19i along b. Depending on the polarisation, the reflectance runs from 35 to 47%, a contrast of 12 points.", "Between 0.5 and 5 eV, a small sphere of it in water absorbs with its most prominent peak at 0.79 eV, where its cross-section for each volume is 7.9 μm² per μm³ and ε is −2.6 + 5.7i for the polarisation that absorbs most. By 5 eV that cross-section has risen further, to 88. The sphere's plasmon needs ε₁ near −3.5 and a small ε₂.", "From 2.92 eV to 4.49 eV, ε₁ is negative for one polarisation and positive for another, and that is the widest of several such stretches. But to count as hyperbolic it has to be larger in size than ε₂ in both, and no such range is 0.05 eV wide. Within that stretch it comes nearest at 3.57 eV, where ε is −6.4 + 13i along b and 5.3 + 11i perpendicular to the bc plane."]}, "run_times": {"this_property": ["r²SCAN single point with independent-particle optics (6 atoms, 288 k-points, 144-point k-mesh for the optics, 106 bands, k·p interpolation between the k-points): 2.1 min on 4 vCPUs (AMD EPYC)."]}}